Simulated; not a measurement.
{"formula": "Mg2RhPd", "space_group": "P4/mmm", "property": "Bader charges", "method": {"name": "r²SCAN, with Bader's analysis of the density", "program": "our DFT code", "known_error": "In our tests on over 100 crystals, our DFT code's and VASP's mean charges of an element differed by 0.01 e in the median, and by about 0.3 e at most, in perchlorates, where our DFT code's match a calculation with all the electrons."}, "notes": ["A Bader charge is not an oxidation state: in a salt it's usually smaller, and in an alloy it also counts how the atoms share the space.", "Our own script averages the atoms' charges, and gives any maximum of the density on a bond between two like atoms of a non-metal or metalloid to those atoms.", "Electrons between the atoms, as in an electride, count as an atom's unless the density has a maximum there."], "values": {"mean_charges_e": {"Mg": 1.58, "Rh": -1.75, "Pd": -1.42}, "mean_basin_volumes_Å3": {"Mg": 5.3, "Rh": 25.2, "Pd": 24.8}}, "structure": {"cell": {"a": 3.124, "c": 6.211}, "sites": [["Mg", "2g", 0, 0, 0.2406], ["Rh", "1c", 0.5, 0.5, 0], ["Pd", "1d", 0.5, 0.5, 0.5]], "relaxed_in": "r²SCAN", "starting_structure": "a calculated one from the Open Quantum Materials Database"}, "ground_state": {"method": "r²SCAN", "program": "our DFT code", "energy_above_hull_meV_per_atom": 0, "magnetic_order": "none"}, "run_times": {"this_property": ["Our DFT code, r²SCAN single point with Bader charges (4 atoms, 3,388 k-points): 15 s on 4 vCPUs (AMD EPYC)."]}}